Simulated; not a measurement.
{"formula": "K3LiP2O7", "space_group": "C222_1", "property": "Bader charges", "method": {"name": "r²SCAN, with Bader's analysis of the density", "program": "our DFT code", "known_error": "In our tests on over 100 crystals, our DFT code's and VASP's mean charges of an element differed by 0.01 e in the median, and by about 0.3 e at most, in perchlorates, where our DFT code's match a calculation with all the electrons."}, "notes": ["A Bader charge is not an oxidation state: in a salt it's usually smaller, and in an alloy it also counts how the atoms share the space.", "Our own script averages the atoms' charges, and gives any maximum of the density on a bond between two like atoms of a non-metal or metalloid to those atoms.", "The remaining notes are on the crystal's structure and ground state.", "The gap in r²SCAN is typically 20 to 30% too narrow, by our tests."], "values": {"mean_charges_e": {"K": 0.87, "Li": 0.9, "P": 3.85, "O": -1.6}, "mean_basin_volumes_Å3": {"K": 19.2, "Li": 3.1, "P": 2.9, "O": 17.3}}, "structure": {"cell": {"a": 6.051, "b": 9.304, "c": 13.319}, "sites": [["K", "4a", 0.1345, 0, 0], ["K", "8c", 0.1201, 0.3437, 0.1234], ["Li", "4b", 0, 0.9892, 0.25], ["P", "8c", 0.134, 0.3078, 0.8447], ["O", "4b", 0, 0.6223, 0.25], ["O", "8c", 0.0192, 0.3235, 0.5659], ["O", "8c", 0.1577, 0.1001, 0.3523], ["O", "8c", 0.1865, 0.1521, 0.8187]], "relaxed_in": "r²SCAN", "starting_structure": "a calculated one from the Materials Project"}, "ground_state": {"method": "r²SCAN", "program": "our DFT code", "energy_above_hull_meV_per_atom": 0, "magnetic_order": "none"}, "run_times": {"this_property": ["Our DFT code, r²SCAN single point with Bader charges (26 atoms, 96 k-points): 19 s on 16 vCPUs (AMD EPYC)."]}}